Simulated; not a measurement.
{"material": "amorphous Zr₀.₇Al₀.₃O₁.₁₃N₀.₄₈ on 4H-SiC", "family": "amorphous insulators on GaN and silicon carbide", "design": {"channel": "4H-SiC", "host": "Zr", "guest": "Al", "share": 0.3, "nitrogen": 0.3}, "what": "one cell of amorphous Zr₀.₇Al₀.₃O₁.₁₃N₀.₄₈", "formula": "Al12Zr29N20O46", "method": "Quenched from the melt with the learned potential PET-MAD, which also gave the vibrations, and relaxed with its cell in r²SCAN (our DFT code). The gap with vibrations is from one snapshot, so its difference from the gap at rest is noisy. A gap is at Γ. It passes over one filled level for every 20 anions, and up to as many empty ones that are spread over fewer than ten atoms. The optical permittivity is from r²SCAN in VASP.", "check_against_measurements": {"summary": "Barriers for holes were compared with 18 photoemission values from three groups, mostly of simple oxides on GaN. A change of insulator within one group's values was 0.63 eV off, against 1.03 eV for predicting no change, but among the metal oxides alone it was hardly better than predicting no change. Barriers for electrons failed the same check (1.6 eV off, no better than no change), and oxynitrides, the interface's own dipole and the other properties are unchecked.", "properties": {"barrier for holes": {"bar": "missed, with an error in a change of 0.63 eV, where 0.5 was allowed and predicting no change gives 1.03", "least_change_taken_as_resolved": "0.65 eV"}}, "failed": {"barrier for electrons": "an error in a change of 1.63 eV, against a bar of 0.50 and 1.60 for predicting no change"}}, "known_limit": "Against 12 measured cases on GaN and SiC, ten of this method's conduction edges were within about 0.8 eV, as often high as low. MgO's was about 3 eV too low, and that of an oxide of Al and Ti 1.5 eV too high. So a change in the barrier for electrons between insulators was no better than predicting none.", "caveats": ["By our own rule, a cell is partly crystallised if its cations' strongest Bragg peak is over half a perfect crystal's. Glassy ones have 0.15 to 0.4 of it, and some lie between.", "The hybrid's gaps of these glasses can miss those of real films by about 2 eV either way. Silica's is 9.9 eV against a measured 8.9 (Afanas'ev and Stesmans, 2000), and MgO's barriers on GaN are 2.3 eV for holes and 0.1 for electrons, against a measured 1.2 and 2.8 (Supardan and colleagues, 2019)."], "quench_ps": 14.1, "partly_crystallised": false, "density_g_cm3": 4.754, "optical_permittivity_zz": 4.935, "gap_ev": {"r2scan": 3.189, "hse06": 4.038, "dielectric_dependent_pbe0": 4.405, "dielectric_dependent_pbe0_with_vibrations": 4.421}, "cations": {"Al": {"anions_around": 4.25, "median_bond_angstrom": 1.822}, "Zr": {"anions_around": 6.034, "median_bond_angstrom": 2.158}}, "largest_force_left_ev_angstrom": 0.031, "structure_from_learned_potential": {"lattice_angstrom": [[11.164, 0.0, 0.0], [0.0, 11.164, 0.0], [0.0, 0.0, 11.164]], "sites_fractional": [["Zr", 0.5604, 0.6489, 0.6193], ["Al", 0.0689, 0.3767, 0.7886], ["Zr", 0.2765, 0.154, 0.0756], ["O", 0.9542, 0.2689, 0.8388], ["Al", 0.8527, 0.4222, 0.2283], ["O", 0.5312, 0.3274, 0.8947], ["Al", 0.7891, 0.4821, 0.9995], ["Zr", 0.7046, 0.4274, 0.5069], ["O", 0.182, 0.9211, 0.7722], ["N", 0.5316, 0.498, 0.5113], ["O", 0.9463, 0.8184, 0.7865], ["Zr", 0.0512, 0.9382, 0.0841], ["Zr", 0.7612, 0.1129, 0.4825], ["O", 0.9263, 0.088, 0.1551], ["O", 0.1059, 0.2502, 0.0836], ["N", 0.9821, 0.3511, 0.2896], ["O", 0.9101, 0.6852, 0.6069], ["N", 0.5373, 0.6034, 0.8143], ["Al", 0.6037, 0.8817, 0.4006], ["Zr", 0.0871, 0.0906, 0.7861], ["Al", 0.4632, 0.3591, 0.5979], ["Zr", 0.5669, 0.748, 0.929], ["O", 0.8435, 0.3502, 0.0794], ["O", 0.73, 0.7578, 0.8327], ["Zr", 0.5693, 0.1791, 0.2892], ["N", 0.2012, 0.41, 0.8768], ["O", 0.5953, 0.7937, 0.5296], ["Al", 0.5331, 0.3311, 0.0593], ["Zr", 0.8301, 0.9265, 0.256], ["O", 0.8291, 0.9358, 0.4604], ["N", 0.0917, 0.807, 0.5313], ["Zr", 0.9371, 0.8714, 0.5907], ["N", 0.7413, 0.4665, 0.3375], ["N", 0.7067, 0.0958, 0.6669], ["O", 0.9932, 0.641, 0.3184], ["O", 0.4003, 0.7979, 0.8875], ["Zr", 0.2676, 0.8256, 0.6139], ["O", 0.9366, 0.1438, 0.4116], ["Zr", 0.7647, 0.2455, 0.7464], ["Zr", 0.3335, 0.9662, 0.2754], ["O", 0.1693, 0.047, 0.1913], ["O", 0.3161, 0.5912, 0.0024], ["O", 0.6499, 0.2598, 0.436], ["N", 0.1098, 0.7865, 0.9949], ["Zr", 0.9543, 0.683, 0.1273], ["Zr", 0.3664, 0.5129, 0.3982], ["O", 0.6319, 0.4651, 0.0471], ["N", 0.2466, 0.1334, 0.8863], ["N", 0.9831, 0.0318, 0.9251], ["O", 0.5392, 0.3633, 0.2233], ["Zr", 0.3556, 0.2904, 0.8277], ["O", 0.1148, 0.2586, 0.6829], ["O", 0.3931, 0.9455, 0.6793], ["O", 0.7569, 0.1419, 0.9179], ["N", 0.1095, 0.571, 0.1296], ["O", 0.4912, 0.8781, 0.2817], ["O", 0.7246, 0.0803, 0.2836], ["N", 0.3801, 0.1502, 0.264], ["O", 0.9894, 0.042, 0.643], ["Zr", 0.9186, 0.1962, 0.005], ["Zr", 0.622, 0.5342, 0.2186], ["O", 0.5548, 0.6984, 0.1007], ["O", 0.4744, 0.6173, 0.2964], ["Zr", 0.0412, 0.1826, 0.2656], ["Zr", 0.0981, 0.4925, 0.3188], ["Zr", 0.141, 0.77, 0.3516], ["N", 0.2132, 0.6084, 0.4375], ["O", 0.3667, 0.312, 0.0379], ["O", 0.3828, 0.6906, 0.635], ["O", 0.2772, 0.897, 0.4302], ["O", 0.3739, 0.3368, 0.4665], ["O", 0.0564, 0.4412, 0.5055], ["Al", 0.0989, 0.7908, 0.8321], ["Zr", 0.523, 0.0646, 0.6329], ["Zr", 0.2188, 0.4393, 0.0586], ["Zr", 0.0269, 0.2674, 0.5239], ["O", 0.7082, 0.8136, 0.2979], ["N", 0.0098, 0.8564, 0.2468], ["O", 0.9914, 0.5007, 0.7293], ["O", 0.8927, 0.5978, 0.949], ["N", 0.3849, 0.4379, 0.7194], ["N", 0.8642, 0.8528, 0.0682], ["O", 0.7255, 0.5609, 0.6401], ["O", 0.425, 0.2117, 0.6587], ["N", 0.1764, 0.6816, 0.7336], ["Zr", 0.354, 0.9749, 0.8695], ["Al", 0.2184, 0.6956, 0.0778], ["Al", 0.5932, 0.4474, 0.8095], ["Zr", 0.0764, 0.6109, 0.5898], ["N", 0.5695, 0.0393, 0.4561], ["O", 0.7534, 0.4407, 0.8457], ["O", 0.3599, 0.9949, 0.0564], ["O", 0.6212, 0.3456, 0.6785], ["N", 0.2833, 0.7812, 0.2038], ["O", 0.8454, 0.2874, 0.584], ["Al", 0.3, 0.2685, 0.3476], ["Al", 0.6091, 0.0871, 0.9625], ["N", 0.2651, 0.4124, 0.2659], ["O", 0.4973, 0.0848, 0.8491], ["Al", 0.4466, 0.7449, 0.2077], ["Zr", 0.8461, 0.6167, 0.7692], ["Zr", 0.8205, 0.9102, 0.9074], ["Zr", 0.333, 0.5884, 0.8054], ["O", 0.5785, 0.1766, 0.0891], ["O", 0.1634, 0.2082, 0.4059], ["O", 0.8117, 0.5627, 0.1486], ["O", 0.6402, 0.9311, 0.9612]]}, "structure_after_r2scan": {"lattice_angstrom": [[11.294, 0.178, -0.167], [0.178, 11.155, -0.107], [-0.167, -0.107, 11.056]], "sites_fractional": [["Zr", 0.5651, 0.6545, 0.6196], ["Al", 0.0657, 0.3729, 0.7923], ["Zr", 0.2687, 0.1555, 0.077], ["O", 0.9542, 0.2652, 0.8404], ["Al", 0.8533, 0.4203, 0.2362], ["O", 0.53, 0.3307, 0.8984], ["Al", 0.7888, 0.4794, 0.0035], ["Zr", 0.7004, 0.4248, 0.5087], ["O", 0.183, 0.9217, 0.7709], ["N", 0.5276, 0.5017, 0.5144], ["O", 0.9474, 0.8158, 0.7835], ["Zr", 0.0501, 0.9332, 0.0833], ["Zr", 0.7622, 0.1131, 0.4837], ["O", 0.9217, 0.0849, 0.1581], ["O", 0.0925, 0.2376, 0.0881], ["N", 0.9835, 0.3484, 0.3018], ["O", 0.9148, 0.6821, 0.6029], ["N", 0.5453, 0.6049, 0.8149], ["Al", 0.6053, 0.8821, 0.3959], ["Zr", 0.0814, 0.0917, 0.7853], ["Al", 0.4616, 0.3635, 0.6025], ["Zr", 0.5764, 0.754, 0.9289], ["O", 0.8457, 0.3489, 0.0852], ["O", 0.7305, 0.7643, 0.82], ["Zr", 0.5647, 0.1799, 0.2897], ["N", 0.1963, 0.3949, 0.8866], ["O", 0.5968, 0.7961, 0.526], ["Al", 0.5321, 0.3332, 0.063], ["Zr", 0.8265, 0.9271, 0.2495], ["O", 0.8267, 0.9355, 0.456], ["N", 0.0934, 0.8033, 0.5278], ["Zr", 0.9374, 0.8663, 0.5845], ["N", 0.74, 0.4665, 0.3416], ["N", 0.704, 0.0989, 0.6652], ["O", 0.9932, 0.6361, 0.3194], ["O", 0.4095, 0.8007, 0.8869], ["Zr", 0.2693, 0.8299, 0.6136], ["O", 0.9367, 0.1417, 0.4139], ["Zr", 0.7661, 0.2472, 0.7498], ["Zr", 0.3306, 0.9659, 0.2786], ["O", 0.1669, 0.0419, 0.194], ["O", 0.3184, 0.5944, 0.0019], ["O", 0.6485, 0.2604, 0.4362], ["N", 0.1102, 0.7866, 0.9894], ["Zr", 0.9519, 0.6793, 0.1283], ["Zr", 0.3727, 0.5072, 0.385], ["O", 0.6337, 0.4634, 0.0498], ["N", 0.2437, 0.1339, 0.8848], ["N", 0.9836, 0.0295, 0.9246], ["O", 0.5323, 0.3724, 0.2255], ["Zr", 0.3574, 0.2861, 0.8306], ["O", 0.1062, 0.2557, 0.6814], ["O", 0.3922, 0.9521, 0.6779], ["O", 0.7559, 0.1426, 0.9174], ["N", 0.1143, 0.5768, 0.1312], ["O", 0.4874, 0.8749, 0.2817], ["O", 0.7217, 0.0808, 0.2845], ["N", 0.3775, 0.1474, 0.2641], ["O", 0.981, 0.0345, 0.6454], ["Zr", 0.9213, 0.1951, 0.0089], ["Zr", 0.6243, 0.5386, 0.2192], ["O", 0.5559, 0.7019, 0.0984], ["O", 0.4721, 0.618, 0.2892], ["Zr", 0.0393, 0.1753, 0.2695], ["Zr", 0.1012, 0.4886, 0.3185], ["Zr", 0.1442, 0.7657, 0.3485], ["N", 0.2202, 0.6035, 0.4307], ["O", 0.3686, 0.3055, 0.0375], ["O", 0.3899, 0.6977, 0.6405], ["O", 0.2735, 0.8965, 0.4326], ["O", 0.3806, 0.3365, 0.4633], ["O", 0.0691, 0.4431, 0.5072], ["Al", 0.1014, 0.794, 0.8272], ["Zr", 0.5233, 0.0644, 0.6271], ["Zr", 0.2292, 0.4457, 0.0577], ["Zr", 0.0214, 0.2747, 0.5192], ["O", 0.708, 0.8162, 0.2901], ["N", 0.0057, 0.8475, 0.2431], ["O", 0.9954, 0.5024, 0.7324], ["O", 0.8835, 0.5961, 0.9511], ["N", 0.3789, 0.4388, 0.7262], ["N", 0.8629, 0.8529, 0.0616], ["O", 0.73, 0.5618, 0.6384], ["O", 0.4271, 0.2143, 0.6568], ["N", 0.1836, 0.6831, 0.7314], ["Zr", 0.3554, 0.9794, 0.8694], ["Al", 0.2162, 0.6976, 0.0762], ["Al", 0.5947, 0.4463, 0.8173], ["Zr", 0.0824, 0.6106, 0.59], ["N", 0.5693, 0.0411, 0.4506], ["O", 0.7534, 0.4302, 0.8499], ["O", 0.3529, 0.995, 0.0576], ["O", 0.618, 0.349, 0.6808], ["N", 0.2817, 0.7843, 0.2025], ["O", 0.8433, 0.2888, 0.5864], ["Al", 0.2962, 0.2629, 0.353], ["Al", 0.6109, 0.094, 0.961], ["N", 0.2612, 0.4011, 0.2611], ["O", 0.4891, 0.0961, 0.8562], ["Al", 0.4434, 0.7454, 0.2011], ["Zr", 0.8503, 0.6203, 0.7664], ["Zr", 0.8212, 0.9152, 0.9004], ["Zr", 0.3452, 0.5991, 0.805], ["O", 0.5826, 0.1803, 0.093], ["O", 0.1642, 0.2048, 0.411], ["O", 0.814, 0.5613, 0.1544], ["O", 0.6409, 0.9371, 0.9555]]}, "run_times": ["r²SCAN and HSE06 on the channel's crystal in our DFT code (8 atoms): 8 s on 16 vCPUs (Intel Xeon).", "melt, quench and vibrations of the glass with PET-MAD, 6 runs (107 atoms): 2,215 to 2,311 s each on 4 vCPUs (AMD EPYC).", "r²SCAN relaxation of the glass in our DFT code, 6 runs (107 atoms): 127 to 222 s each on 16 vCPUs (AMD EPYC, Intel Xeon).", "levels of the glass in our DFT code, once with HSE06 and twice with dielectric-dependent PBE0, 6 runs (107 atoms): 188 to 457 s each on 16 vCPUs (AMD EPYC, Intel Xeon).", "melt and quench of the insulator on the channel with PET-MAD, 10 runs (283 atoms): 1,359 to 3,996 s each on 16 vCPUs (AMD EPYC).", "r²SCAN relaxation of the stack in our DFT code, 10 runs (379 atoms): 207 to 467 s each on 16 vCPUs (AMD EPYC, Intel Xeon)."]}